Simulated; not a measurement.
{"formula": "CaRuO4", "space_group": "Pbcn", "property": "lattice thermal conductivity", "of": {"temperature_K": 600}, "method": {"name": "the phonons' Boltzmann equation with three-phonon, four-phonon and isotope scattering but none by spins, and wave-like tunnelling between branches, on forces from r²SCAN", "program": "The DFT code, phono3py 4.13 and FourPhonon 1.3, with our own scripts for the force constants", "known_error": "In our test of r²SCAN near 300 K on 7 crystals with such strongly damped phonons, it was typically a factor of 1.4 from the measured value, and mostly too low. None of those was a metal or a magnet, or held hydrogen."}, "notes": ["The crystal is taken as perfectly ordered, and any mixing of its elements on one kind of site, as in a solid solution, would usually lower the conductivity, and greatly if their masses differ widely.", "The conductivity is a mean over directions, for the perfect lattice as it is at 0 K, whether or not that survives to this temperature.", "The force constants were fitted to the forces in 58 randomly displaced supercells, with Born charges found by perturbation theory with PBEsol+U, on the crystal as relaxed in that, with a U of 3.5 eV on Ru.", "The forces are those of the antiferromagnetic state that was calculated, at 0 K. Heat that the spins carry is left out, and so is their scattering of phonons. That scattering would lower the lattice's part, above all where the spins are disordered. In our test at 300 K, MnF₂, MnO and MnTe, and NiO and Fe₂O₃ with a U, came out at 0.7 to 1.4 times their measured conductivities, but Cr₂O₃ at 3.4 times.", "The strongest bonds set the cubic forces' share, which says little of a loosely held atom.", "The carriers' medians are weighted by the heat that each mode carries, and that of the free path needn't be the product of the other two. These medians follow whichever modes still carry the heat, so more scattering can raise them.", "Branches are counted from the lowest at each wavevector.", "The phonons' mesh has 243 wavevectors, and a listed mode's share of the heat is that of all its equivalent wavevectors together. The modes nearest Γ also stand for the longer waves that the mesh misses, so their shares, and those of the lowest frequencies, depend on the mesh. The four-phonon rates are sampled at random, so the lifetime and share of a mode that is scattered mostly that way can be far off.", "Tunnelling between branches is in the conductivity, and is left out of the shares of the heat and of the medians.", "The grains' walls are taken to scatter every phonon. The values by axis within one grain have the bulk crystal's tunnelling.", "An element's sites are numbered in the order in which the structure lists them.", "The heat capacity and the diffusivity too are the vibrations' alone.", "Wavevectors q are in the reciprocal axes of the conventional cell.", "The remaining notes are on the crystal's structure and ground state.", "r²SCAN can choose the wrong magnetic order, or give one to a crystal that really has none."], "caution": "Some of these results are doubtful; see the notes after them.", "structure": {"cell": {"a": 5.239, "b": 12.071, "c": 4.989}, "sites": [["Ca", "4c", 0, 0.1454, 0.25], ["Ru", "4c", 0, 0.4151, 0.25], ["O", "8d", 0.2172, 0.4659, 0.514], ["O", "8d", 0.1938, 0.3124, 0.0898]], "relaxed_in": "r²SCAN", "starting_structure": "a calculated one from the Open Quantum Materials Database"}, "values": {"conductivity_W_per_m_K": 1.5, "conductivity_by_axis_W_per_m_K": {"a": 1.4, "b": 1.3, "c": 1.9}, "isotopically_pure_conductivity_W_per_m_K": 1.5, "conductivity_in_100_nm_grains_W_per_m_K": 1.5, "conductivity_by_axis_within_one_100_nm_grain_W_per_m_K": {"a": 1.3, "b": 1.2, "c": 1.9}, "frequency_below_which_heat_is_carried_in_100_nm_grains_cm-1": {"50%": 69, "90%": 279}, "percent_of_heat_by_the_lowest_three_branches_in_100_nm_grains": 41, "lattice_thermal_diffusivity_mm2_per_s": 0.53, "isochoric_heat_capacity_MJ_per_m3_K": 2.91, "heat_carriers": {"median_free_path_nm": 3.0, "median_speed_km_per_s": 2.2, "median_lifetime_ps": 1.4, "percent_of_heat_capacity_that_carries_half_the_heat": 2.3}, "frequency_below_which_heat_is_carried_cm-1": {"50%": 66, "90%": 266}, "percent_of_heat_by_frequency_cm-1": {"0 to 50": 35, "50 to 100": 34, "100 to 150": 12, "150 to 200": 6, "200 to 250": 3, "250 to 300": 3, "300 to 350": 2, "350 to 400": 0, "400 to 450": 1, "over 450": 5}, "percent_of_heat_by_branch": {"1": 18, "2": 14, "3": 12, "4": 6, "5": 12, "6": 4, "7 to 72": 34}, "modes_that_carry_the_most_heat": [{"branch": 3, "at": "q = (1/9, 0, 0)", "equivalent_wavevectors": 2, "frequency_cm-1": 38, "speed_km_per_s": 4.7, "lifetime_ps": 8.2, "percent_of_heat": 3.4}, {"branch": 1, "at": "q = (1/9, 0, 1/9)", "equivalent_wavevectors": 4, "frequency_cm-1": 24, "speed_km_per_s": 2.8, "lifetime_ps": 10, "percent_of_heat": 2.9}, {"branch": 1, "at": "q = (0, 0, 1/9)", "equivalent_wavevectors": 2, "frequency_cm-1": 20, "speed_km_per_s": 2.8, "lifetime_ps": 17, "percent_of_heat": 2.6}, {"branch": 5, "at": "q = (0, 1/3, 0)", "equivalent_wavevectors": 2, "frequency_cm-1": 47, "speed_km_per_s": 4.7, "lifetime_ps": 3.7, "percent_of_heat": 2.4}, {"branch": 5, "at": "q = (1/9, 1/3, 1/9)", "equivalent_wavevectors": 8, "frequency_cm-1": 67, "speed_km_per_s": 3.5, "lifetime_ps": 2.2, "percent_of_heat": 1.9}, {"branch": 2, "at": "q = (1/9, 1/3, 0)", "equivalent_wavevectors": 4, "frequency_cm-1": 33, "speed_km_per_s": 2.7, "lifetime_ps": 6.2, "percent_of_heat": 1.8}, {"branch": 5, "at": "q = (0, 1/3, 1/9)", "equivalent_wavevectors": 4, "frequency_cm-1": 63, "speed_km_per_s": 4.1, "lifetime_ps": 2.3, "percent_of_heat": 1.6}, {"branch": 3, "at": "q = (0, 0, 1/9)", "equivalent_wavevectors": 2, "frequency_cm-1": 44, "speed_km_per_s": 5.4, "lifetime_ps": 2.3, "percent_of_heat": 1.4}], "heat_capacity_weighted_anharmonic_linewidth_percent_of_frequency": 7.6, "cubic_forces_at_classical_thermal_displacements_percent_of_harmonic": 22, "four_phonon_percent_of_heat_carrying_phonons_scattering": 24, "tunnelling_percent_of_conductivity": 41}, "ground_state": {"method": "r²SCAN", "program": "dft", "energy_above_hull_meV_per_atom": 3, "magnetic_order": "antiferromagnetic"}, "notes_on_the_results": {"notes": ["The conductivity would be 21% higher without four-phonon scattering, and 1% lower in the relaxation-time approximation.", "Our own correction for the longest sound waves, which phono3py's mesh samples poorly, gives 6% of the conductivity.", "Tunnelling isn't calculated again for the mean values without four-phonon scattering, with one isotope of each element and in grains, but is held at 0.63 W/(m K).", "By the fitted force constants, the lowest optical mode at Γ is 53 cm⁻¹, moving the atoms mostly along c, with 54% of its kinetic energy on Ru, 32% on O (28% on O1) and 13% on Ca; and the lowest mode of the waves that double the cell, at q = (0, 1/2, 0), is 24 cm⁻¹, moving the atoms mostly along a, with 45% of its kinetic energy on Ru, 31% on O (17% on O2 and 14% on O1) and 24% on Ca. Under 40 cm⁻¹ the fit can be off by tens of cm⁻¹, and can hide a weak instability.", "At 600 K its phonons are strongly damped. Heat then also shifts their frequencies, which is left out, and can change the value by a third or more.", "A separate calculation of its harmonic spectrum, by frozen waves, found no imaginary mode at its own wavevectors.", "The remaining notes are on the crystal's structure and ground state.", "Without a U, the gap in r²SCAN of a compound with moments on an open d shell can be several times too narrow.", "The ground state leaves out spin–orbit coupling, which is strong on Ru, and can change or remove the moments, and with them the order and any gap."]}, "run_times": {"this_property": ["Drawing of randomly displaced supercells: 2 s on 4 vCPUs (Intel Xeon).", "r²SCAN single point, 62 runs (spin-polarised): from 38 s (72 atoms, 12 k-points) to 2.6 min (120 atoms, 8 k-points) on 16 vCPUs, summing to 68 min.", "PBEsol+U single point, 4 runs (24 atoms, spin-polarised): from 20 s (18 k-points, light settings) to 28 s (32 k-points) on 4 vCPUs (AMD EPYC), summing to 96 s.", "PBEsol+U single point, 2 runs (24 atoms, spin-polarised): 27 s (128 k-points) and 28 s (144 k-points) on 16 vCPUs (AMD EPYC).", "PBEsol+U search for the lowest filling of the orbitals, 2 runs (24 atoms, 8 k-points, spin-polarised, light settings): 12 s each on 4 vCPUs (AMD EPYC).", "PBEsol+U relaxation (24 atoms, 60 k-points, spin-polarised, 8 steps): 40 s on 16 vCPUs (AMD EPYC).", "PBEsol+U single point with band energies, 3 runs (24 atoms, 144 k-points, spin-polarised): from 27 s (bands at 10 k-points) to 58 s (bands at 103 k-points) on 16 vCPUs (AMD EPYC), summing to 2.1 min.", "PBEsol+U DFPT permittivity and Born charges with their ground state (24 atoms, 144 k-points, 384-point k-mesh for the field's response in a reduced basis, spin-polarised): 5.5 min on 32 vCPUs (AMD EPYC).", "phono3py and FourPhonon, phonon Boltzmann transport with three-phonon scattering and randomly sampled four-phonon processes, after a fit of force constants to given forces (24 atoms, 243 three-phonon q-points): 5.3 min on 16 vCPUs (AMD EPYC).", "Together these used 24 vCPU-hours."]}}